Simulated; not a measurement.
{"material": "amorphous B₅₄Mg₄₆ oxynitride with 21% N", "family": "silicate glasses and oxynitrides", "design": {"base": "B", "second": "Mg", "second_percent": 46, "third": null, "third_percent": 0, "fourth": null, "fourth_percent": 0, "nitrogen": 21}, "nominal_atomic_percent": {"B": 25.12, "Mg": 21.4, "N": 11.23, "O": 42.24}, "method": "One cell of this glass, which learned potentials quenched from the melt and DFT then relaxed. One cell's values scatter about the glass's. Springs kept the hot anions from pairing. So fast a quench leaves more disorder than a real glass has, and the composition may really crystallise or unmix. VASP then calculated the cells in r²SCAN+rVV10 at one k-point, without spin. A cell counts as relaxed if no force is over 0.15 eV/Å. A learned potential proposes how the ions follow a strain or a field, and directions in which it slides are pinned. That can leave one cell's modulus a fifth too high. The moduli are Voigt's averages, an upper bound. Neighbours are counted within 1.32 times the cation's usual distance to its three nearest anions, and their means are over the cations. The mean bond length averages each kind of bond's median. The formation energy is from the elements' crystals and molecules, whose runs had their own cutoff and k-meshes, with no correction. The electrons' responses are plain r²SCAN's. The spectrum is of independent electrons on a finer mesh, with the empty bands raised by HSE06's shift. Tauc's line is fitted where α is 30,000 to 200,000 per cm, and no gap is given where it ends well below the cells' lowest transitions. The index is at 633 nm, from ε∞ in a finite field, with that spectrum's dispersion.", "check_against_measurements": {"summary": "Against measurements on dense films and bulk glasses of oxides and oxynitrides, this method's mean error, and its root-mean-square error in a change, were: density 1% low and 5% (45 cases); Young's modulus 18% low and 21% (29 cases); index 1% high and 3% (34 cases); dielectric constant κ 3% low and 37% (76 cases); Tauc gap 13% low and 23% (31 cases, and 1 with no value). Over amorphous materials of all sorts, they were 1% high and 2% for 50 bond lengths, and 1% high and 13% for 53 coordination numbers. No formation energy or thermal conductivity was compared.", "properties": {"density": {"bar": "met", "least_change_taken_as_resolved": "12%"}, "Young's modulus": {"bar": "missed, with an error in a change of 21% (23% among films), against a bar of 11% and 64% for predicting no change", "least_change_taken_as_resolved": "26%"}, "refractive index": {"bar": "missed, with an error in a change of 4.1% among films, against a bar of 3.5% and 19% for predicting no change", "least_change_taken_as_resolved": "7%"}, "dielectric constant κ": {"bar": "missed, with an error in a change of 37% (45% among films), against a bar of 15% and 90% for predicting no change", "least_change_taken_as_resolved": "57%"}, "Tauc gap": {"bar": "missed, with an error in a change of 23%, against a bar of 9% and 39% for predicting no change", "least_change_taken_as_resolved": "26%"}, "mean bond length": {"bar": "missed, with an error in a change of 2.7% among films, against a bar of 2% and 22% for predicting no change", "least_change_taken_as_resolved": "4%"}, "mean coordination number": {"bar": "missed, with an error in a change of 13% (15% among films), against a bar of 10% and 69% for predicting no change", "least_change_taken_as_resolved": "17%"}}}, "atoms_in_the_cell": {"B": 25, "Mg": 21, "N": 11, "O": 42}, "density_g_per_cm3": 2.59, "youngs_modulus_gpa": 106.927, "mean_coordination": 4.087, "mean_bond_length_angstrom": 1.794, "formation_energy_ev_per_atom": -2.376, "bulk_modulus_gpa": 83.572, "shear_modulus_gpa": 41.549, "failures": [], "structure_from_the_learned_potential": {"cubic_cell_side_angstrom": 10.126, "positions_angstrom": {"B": [[7.969, 6.693, 9.781], [8.338, 8.163, 5.787], [2.951, 8.893, 8.64], [6.434, 0.545, 1.389], [6.287, 1.148, 6.638], [5.357, 8.455, 1.439], [7.974, 8.642, 1.331], [7.127, 2.026, 2.682], [9.889, 4.072, 7.115], [0.078, 7.439, 0.534], [5.538, 3.854, 1.531], [3.659, 4.921, 7.987], [4.692, 9.881, 5.499], [1.921, 3.627, 4.366], [0.936, 0.203, 9.172], [7.531, 4.349, 8.889], [1.228, 7.162, 5.069], [6.623, 7.094, 4.177], [3.048, 8.322, 6.276], [0.939, 3.641, 2.006], [7.719, 8.516, 8.248], [7.047, 4.658, 3.349], [5.0, 6.082, 2.469], [0.735, 2.233, 0.221], [4.197, 0.493, 1.42]], "Mg": [[7.398, 6.094, 7.139], [8.465, 2.92, 5.245], [2.447, 1.276, 3.713], [7.264, 9.927, 3.981], [1.944, 2.902, 7.294], [0.257, 4.825, 9.851], [0.014, 8.666, 3.292], [9.235, 5.87, 4.961], [1.962, 6.258, 2.632], [3.993, 8.525, 3.653], [1.661, 6.468, 7.865], [5.554, 2.944, 8.538], [2.044, 9.625, 1.448], [8.663, 1.444, 7.954], [8.082, 3.34, 0.809], [9.496, 1.068, 2.228], [3.314, 3.906, 0.252], [0.375, 8.893, 6.792], [5.691, 9.914, 9.118], [3.621, 5.936, 5.001], [5.08, 6.854, 9.438]], "N": [[8.237, 5.254, 9.778], [10.084, 2.962, 1.198], [8.714, 7.595, 0.6], [7.561, 7.081, 5.309], [2.494, 7.811, 5.049], [4.143, 9.202, 1.74], [2.294, 8.452, 7.471], [6.601, 9.154, 1.09], [6.224, 5.872, 3.44], [7.065, 7.341, 8.806], [6.675, 3.539, 2.424]], "O": [[3.491, 5.68, 6.88], [6.004, 0.255, 5.605], [7.405, 1.884, 6.493], [2.289, 2.689, 5.264], [0.993, 0.166, 3.018], [9.045, 9.11, 5.101], [5.362, 7.036, 1.312], [1.216, 3.083, 3.244], [7.604, 1.454, 1.255], [6.036, 8.281, 3.849], [4.399, 8.757, 6.242], [0.504, 6.874, 3.901], [6.117, 0.971, 2.787], [8.215, 4.504, 4.035], [1.611, 4.705, 1.448], [0.935, 7.901, 1.527], [3.179, 1.324, 1.764], [5.254, 0.908, 0.567], [0.292, 0.3, 8.018], [4.593, 4.796, 1.9], [3.544, 5.575, 9.213], [2.12, 9.689, 9.512], [5.451, 1.201, 7.708], [3.721, 3.552, 8.003], [0.52, 6.878, 6.203], [8.583, 9.304, 2.372], [0.787, 4.611, 7.867], [8.175, 1.78, 3.629], [0.391, 0.854, 0.177], [3.86, 6.617, 3.153], [7.867, 2.996, 8.994], [2.14, 4.936, 4.337], [9.991, 2.736, 6.787], [4.211, 8.617, 9.029], [6.453, 4.676, 8.097], [8.639, 8.18, 7.196], [5.323, 3.394, 0.292], [1.671, 2.747, 9.534], [3.829, 0.21, 4.599], [8.845, 4.77, 6.591], [7.58, 9.825, 8.501], [0.611, 6.767, 9.592]]}}, "structure_relaxed_by_dft": {"cubic_cell_side_angstrom": 10.1, "positions_angstrom": {"B": [[7.948, 6.678, 9.748], [8.308, 8.159, 5.772], [2.949, 8.868, 8.63], [6.42, 0.546, 1.373], [6.285, 1.134, 6.61], [5.333, 8.434, 1.426], [7.943, 8.618, 1.325], [7.105, 2.021, 2.683], [9.874, 4.065, 7.101], [0.076, 7.435, 0.529], [5.519, 3.837, 1.531], [3.669, 4.898, 7.957], [4.699, 9.851, 5.484], [1.913, 3.621, 4.384], [0.929, 0.206, 9.142], [7.513, 4.336, 8.864], [1.234, 7.134, 5.061], [6.592, 7.075, 4.166], [3.046, 8.301, 6.267], [0.923, 3.634, 2.013], [7.7, 8.506, 8.238], [7.024, 4.646, 3.345], [4.973, 6.064, 2.457], [0.712, 2.216, 0.227], [4.188, 0.52, 1.413]], "Mg": [[7.368, 6.074, 7.11], [8.466, 2.905, 5.227], [2.446, 1.285, 3.705], [7.25, 9.901, 3.961], [1.937, 2.868, 7.307], [0.257, 4.83, 9.829], [0.017, 8.654, 3.291], [9.223, 5.86, 4.954], [1.944, 6.248, 2.615], [3.975, 8.515, 3.64], [1.67, 6.443, 7.864], [5.55, 2.923, 8.509], [2.045, 9.608, 1.444], [8.648, 1.436, 7.938], [8.044, 3.327, 0.806], [9.465, 1.055, 2.214], [3.302, 3.887, 0.26], [0.371, 8.863, 6.774], [5.671, 9.882, 9.086], [3.646, 5.91, 4.972], [5.058, 6.809, 9.4]], "N": [[8.217, 5.235, 9.762], [10.046, 2.942, 1.213], [8.691, 7.585, 0.587], [7.536, 7.07, 5.294], [2.492, 7.8, 5.036], [4.125, 9.2, 1.736], [2.289, 8.425, 7.462], [6.577, 9.131, 1.077], [6.189, 5.852, 3.436], [7.045, 7.321, 8.772], [6.649, 3.522, 2.431]], "O": [[3.564, 5.674, 6.852], [6.02, 0.235, 5.58], [7.395, 1.887, 6.477], [2.291, 2.677, 5.275], [1.0, 0.174, 3.005], [9.029, 9.096, 5.075], [5.334, 7.009, 1.294], [1.214, 3.079, 3.252], [7.596, 1.446, 1.243], [6.004, 8.265, 3.832], [4.398, 8.733, 6.236], [0.5, 6.859, 3.888], [6.094, 0.967, 2.777], [8.202, 4.5, 4.026], [1.584, 4.702, 1.44], [0.933, 7.896, 1.524], [3.172, 1.358, 1.756], [5.24, 0.922, 0.543], [0.302, 0.309, 7.973], [4.557, 4.765, 1.906], [3.497, 5.554, 9.187], [2.121, 9.682, 9.493], [5.431, 1.182, 7.672], [3.715, 3.526, 7.984], [0.527, 6.848, 6.199], [8.55, 9.272, 2.378], [0.804, 4.595, 7.86], [8.158, 1.762, 3.628], [0.349, 0.84, 0.165], [3.834, 6.611, 3.132], [7.853, 2.98, 8.967], [2.123, 4.935, 4.36], [9.977, 2.727, 6.763], [4.205, 8.578, 9.018], [6.425, 4.664, 8.072], [8.615, 8.184, 7.176], [5.327, 3.402, 0.278], [1.667, 2.716, 9.52], [3.832, 0.221, 4.588], [8.827, 4.766, 6.582], [7.562, 9.817, 8.496], [0.608, 6.763, 9.556]]}}, "run_times": ["melt and quench on the learned potential PET-MAD-S 1.6 (with VASP's single points, to correct its pressure), 6 runs (99 to 103 atoms): 5,793 to 6,206 s each on 4 vCPUs (AMD EPYC).", "r²SCAN+rVV10 relaxation in VASP, 6 runs (99 to 103 atoms): 186 to 431 s each on 16 vCPUs (AMD EPYC).", "r²SCAN response to a field in VASP, 4 runs (99 to 103 atoms): 377 to 859 s each on 16 vCPUs (AMD EPYC, Intel Xeon).", "r²SCAN+rVV10 force constants in VASP, 4 runs (99 to 103 atoms): 336 to 541 s each on 16 vCPUs (AMD EPYC).", "r²SCAN+rVV10 elastic constants in VASP, 6 runs (99 to 103 atoms): 519 to 1,370 s each on 16 vCPUs (AMD EPYC, Intel Xeon).", "HSE06 levels in VASP, 4 runs (99 to 103 atoms): 72 to 138 s each on 16 vCPUs (AMD EPYC, Intel Xeon).", "r²SCAN optical spectrum in VASP, 4 runs (99 to 103 atoms): 350 to 516 s each on 16 vCPUs (AMD EPYC)."]}